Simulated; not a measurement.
{"material": "amorphous SiO₂/largely crystalline HfO₂ with an oxide layer of 75% Ga and 25% Y", "family": "dipole layers between amorphous silica and largely crystalline hafnia", "design": {"dopant": "Ga", "codopant": "Y", "share": 25}, "added_cations_1e14_per_cm2": {"Ga": 5.44, "Y": 1.81}, "method": "Learned potentials made this structure. NEP89 quenched the two films, and PET-MAD relaxed them, and then, with every mass set to 25 u, melted the middle of the stack at 5000 K, held it at 3200 K for 4.5 ps, cooled it to 1400 K in 9 ps and then to 100 K, and relaxed it. r²SCAN at 500 eV (PAW, Γ point, dipole correction) then relaxed it for up to 12 steps, towards 0.12 eV/Å. Atoms tagged 0 stayed where the potentials put them, and those tagged 2 moved as one body. The undoped stacks' and crystalline oxides' values were calculated beforehand in the DFT code, with the same PAW files. A threshold shift is the vacuum step of a blank, which is the same stack with a layer of HfO₂, less this stack's.", "check_against_measurements": "This method missed its check: for six elements, differences between mean shifts were 0.32 V off, where 0.25 was allowed and predicting no change gives 0.44. That supports a large change's direction, and not its size. The other quantities are unchecked. No measured shift was compared for Ga. Measured with Y alone, in other stacks: −0.14 V for 0.1 nm of its oxide, and −0.22 V for 0.7 nm (Zheng et al., IEEE Transactions on Electron Devices, 2022).", "limits": "There is no silicon channel, gate metal or fixed charge, and the layer was put at the interface by hand. The potentials have no explicit long-range electrostatics. PET-MAD's energies favour large dipoles more than r²SCAN's do, so it probably exaggerates differences between layers. The slab's free faces can set its gap. The melt's height is fixed by an assumed volume for each oxide, which the added thickness mostly repeats.", "note": "This is one small glass. Its step scatters from glass to glass by 0.6 to 1.2 V, depending on the layer, so only the mean of many is a prediction. A state's shares are as the DFT code divides it among the atoms, and another division would give other shares.", "zero_of_the_shifts": "The blank only adds HfO₂ to HfO₂, which should shift nothing, yet its vacuum step lies 0.26 ± 0.05 V from that of the stack with no layer, for an unknown cause. So the zero of these shifts is unsure by about that much, and those from the blank were mostly more negative than the measured ones. This layer's mean shift is negative from the blank and positive from the stack with no layer, so the calculation doesn't show which way it moves a threshold.", "threshold_shift_of_all_cells_V": {"mean": -0.03, "standard_error": 0.063, "cells": 128, "mean_from_the_stack_with_no_layer": 0.234}, "r2SCAN": {"vacuum_step_hafnia_less_silica_eV": -2.471, "slab_gap_eV": 3.619, "highest_filled_state_shares": {"O": 0.95, "Si": 0.04, "Hf": 0.0, "Ga": 0.0, "Y": 0.01}, "lowest_empty_state_shares": {"O": 0.42, "Si": 0.0, "Hf": 0.56, "Ga": 0.01, "Y": 0.01}, "threshold_shift_V": 0.827, "largest_force_left_eV_per_angstrom": 0.642, "dopants": {"Ga": {"effective_coordination_number": 4.26, "oxygen_bond_angstrom": 1.881, "share_of_its_oxygens_on_Si": 0.35, "share_of_its_oxygens_on_Hf": 0.7}, "Y": {"effective_coordination_number": 5.81, "oxygen_bond_angstrom": 2.319, "share_of_its_oxygens_on_Si": 0.31, "share_of_its_oxygens_on_Hf": 0.77}}, "Si_O_Si_bridges": 41, "oxygens_on_one_Si": 14, "O_O_bonds": 0}, "structure_from_the_learned_potentials": {"cell_angstrom": [10.5, 10.5, 29.0], "elements": "O Si Si O O Si Si O O Si O O Si O O O O O Si O O O O O O O O O Si O O Si O O O Si Si O O O Si O O O Si O O Si O O Si Si Si O Si O O O O Si O O Si Si Si O Si Si O O O O O O Hf O Hf Hf O O O O Hf Hf O Hf O O O O O O Hf Hf O O Hf Hf O O Hf O O Hf Hf O O O O Hf Hf O O Hf O O Hf O O O O O Hf O O Hf O Hf O Hf O O O O Hf O O O Hf O O O O Hf Ga Ga Ga Ga O O Y O Ga O O O O Ga O Y O O O O", "tags": "01110100000101101000111101010101000000001111011110100011100101011101100111221122212122111222121122112212222111121121112212121211122222121122112111111111111111111111", "positions_angstrom": [[0.079, 10.281, 7.805], [5.893, 3.057, 14.939], [10.055, 3.824, 12.829], [1.098, 3.614, 9.95], [1.404, 2.57, 7.601], [7.03, 3.113, 9.305], [5.028, 10.358, 7.169], [2.867, 2.865, 5.491], [10.083, 4.404, 7.824], [9.795, 4.608, 6.213], [2.537, 8.238, 8.573], [6.901, 1.545, 9.87], [1.362, 2.436, 5.979], [9.233, 5.026, 12.029], [3.434, 3.324, 11.238], [9.0, 10.304, 5.646], [0.007, 6.244, 10.179], [5.268, 10.115, 8.748], [1.043, 3.939, 8.401], [8.203, 4.44, 5.862], [6.727, 9.296, 10.605], [8.314, 4.082, 9.759], [1.472, 1.563, 11.512], [8.882, 9.072, 9.359], [4.459, 1.349, 6.865], [10.306, 10.248, 12.556], [0.972, 0.906, 5.589], [5.547, 4.575, 14.541], [0.024, 10.211, 6.167], [3.824, 6.565, 14.165], [4.045, 9.175, 6.636], [4.549, 4.44, 10.853], [6.815, 3.069, 7.645], [0.403, 8.743, 5.646], [2.076, 5.134, 8.006], [9.358, 0.05, 8.857], [3.682, 5.298, 8.228], [0.218, 3.483, 5.452], [10.279, 6.094, 5.763], [7.656, 1.917, 5.526], [9.019, 5.475, 10.412], [8.577, 8.185, 12.003], [5.208, 2.049, 13.926], [4.965, 5.267, 12.131], [0.621, 7.326, 6.386], [3.881, 5.478, 9.805], [8.974, 0.307, 15.462], [5.986, 0.169, 10.094], [4.947, 0.554, 11.273], [2.228, 7.192, 6.175], [1.906, 1.481, 15.999], [4.264, 2.882, 6.337], [7.805, 0.562, 6.391], [8.265, 0.832, 7.936], [10.421, 1.069, 11.647], [5.778, 3.789, 10.065], [9.88, 3.842, 14.444], [6.435, 10.212, 6.387], [4.238, 3.925, 7.594], [5.167, 5.85, 13.623], [4.31, 6.599, 7.474], [1.031, 8.52, 10.616], [3.308, 7.849, 7.184], [1.847, 3.122, 11.307], [1.068, 7.663, 9.298], [9.807, 0.889, 10.147], [7.058, 3.302, 6.074], [8.003, 8.288, 10.492], [8.49, 9.213, 18.131], [5.545, 3.432, 5.457], [0.199, 7.421, 7.971], [9.604, 2.333, 12.32], [9.486, 7.325, 19.982], [9.944, 6.693, 17.443], [4.187, 3.822, 22.022], [0.305, 3.825, 23.496], [6.133, 9.423, 19.407], [2.372, 7.325, 15.234], [5.602, 5.577, 21.539], [3.073, 5.572, 21.734], [2.747, 0.32, 23.544], [9.689, 0.554, 19.897], [6.851, 2.071, 23.122], [7.893, 7.176, 17.422], [8.324, 5.572, 21.734], [6.852, 9.07, 23.122], [5.959, 10.447, 17.542], [4.158, 10.027, 19.298], [2.992, 0.328, 16.353], [7.996, 7.32, 23.546], [5.556, 3.825, 23.494], [5.6, 2.075, 21.537], [10.118, 5.513, 19.15], [1.602, 9.069, 23.124], [3.228, 5.195, 17.41], [9.403, 3.561, 19.927], [1.601, 5.571, 23.124], [4.188, 7.322, 22.023], [8.106, 5.464, 18.727], [2.594, 2.888, 15.648], [1.601, 2.071, 23.122], [0.306, 0.324, 23.495], [6.658, 10.017, 13.638], [9.439, 3.822, 22.022], [9.438, 7.323, 22.022], [0.305, 7.326, 23.498], [0.351, 2.076, 21.538], [8.276, 1.712, 17.519], [7.248, 8.534, 16.005], [10.103, 9.156, 19.365], [7.57, 8.356, 13.977], [3.074, 9.071, 21.734], [1.474, 6.975, 19.263], [7.35, 4.138, 17.065], [7.997, 0.32, 23.545], [1.268, 4.186, 19.227], [2.835, 5.402, 19.292], [4.371, 4.28, 19.902], [2.746, 7.318, 23.547], [3.073, 2.073, 21.733], [6.71, 3.494, 18.986], [8.323, 9.072, 21.734], [9.576, 2.234, 15.847], [2.747, 3.821, 23.548], [9.532, 3.98, 17.019], [9.437, 0.322, 22.021], [1.354, 9.88, 18.85], [2.784, 8.465, 18.823], [6.684, 7.524, 19.152], [4.187, 0.322, 22.021], [5.555, 0.326, 23.495], [0.352, 5.576, 21.54], [8.324, 2.073, 21.732], [5.555, 7.325, 23.498], [6.072, 5.488, 19.43], [0.352, 9.075, 21.538], [7.078, 0.421, 20.084], [6.391, 6.873, 13.56], [6.852, 5.571, 23.124], [5.602, 9.075, 21.539], [4.117, 7.127, 19.819], [1.576, 8.775, 14.157], [7.997, 3.821, 23.546], [8.007, 2.064, 19.482], [7.709, 10.289, 16.735], [9.913, 5.451, 15.811], [10.5, 9.964, 14.421], [3.64, 3.494, 17.006], [7.912, 6.678, 10.106], [2.974, 8.046, 16.984], [0.206, 7.827, 12.471], [6.041, 5.664, 17.442], [4.224, 0.674, 17.689], [7.499, 2.942, 15.272], [0.803, 1.134, 14.816], [0.855, 6.139, 14.971], [8.07, 5.792, 15.886], [5.55, 0.649, 12.925], [1.144, 4.013, 12.472], [1.154, 1.973, 19.303], [3.315, 2.151, 18.347], [5.391, 2.994, 16.523], [9.541, 8.338, 14.368], [0.697, 1.758, 17.152]]}, "structure_after_r2SCAN": {"cell_angstrom": [10.5, 10.5, 29.0], "elements": "O Si Si O O Si Si O O Si O O Si O O O O O Si O O O O O O O O O Si O O Si O O O Si Si O O O Si O O O Si O O Si O O Si Si Si O Si O O O O Si O O Si Si Si O Si Si O O O O O O Hf O Hf Hf O O O O Hf Hf O Hf O O O O O O Hf Hf O O Hf Hf O O Hf O O Hf Hf O O O O Hf Hf O O Hf O O Hf O O O O O Hf O O Hf O Hf O Hf O O O O Hf O O O Hf O O O O Hf Ga Ga Ga Ga O O Y O Ga O O O O Ga O Y O O O O", "tags": "01110100000101101000111101010101000000001111011110100011100101011101100111221122212122111222121122112212222111121121112212121211122222121122112111111111111111111111", "positions_angstrom": [[0.079, 10.281, 7.805], [5.807, 3.476, 14.834], [10.101, 4.01, 12.7], [1.131, 3.608, 9.943], [1.404, 2.57, 7.601], [7.041, 3.167, 9.29], [5.028, 10.358, 7.169], [2.867, 2.865, 5.491], [10.083, 4.404, 7.824], [9.795, 4.608, 6.213], [2.537, 8.238, 8.573], [6.924, 1.599, 9.866], [1.362, 2.436, 5.979], [9.228, 5.141, 11.92], [3.489, 3.393, 11.277], [9.0, 10.304, 5.646], [0.034, 6.169, 10.006], [5.268, 10.115, 8.748], [1.043, 3.939, 8.401], [8.203, 4.44, 5.862], [6.735, 9.385, 10.63], [8.306, 4.162, 9.698], [1.512, 1.646, 11.531], [8.917, 9.112, 9.438], [4.459, 1.349, 6.865], [10.3, 10.428, 12.532], [0.972, 0.906, 5.589], [5.414, 5.07, 14.691], [0.024, 10.211, 6.167], [3.656, 6.919, 13.879], [4.045, 9.175, 6.636], [4.581, 4.514, 10.861], [6.815, 3.069, 7.645], [0.403, 8.743, 5.646], [2.076, 5.134, 8.006], [9.358, 0.05, 8.857], [3.682, 5.298, 8.228], [0.218, 3.483, 5.452], [10.279, 6.094, 5.763], [7.656, 1.917, 5.526], [9.033, 5.557, 10.321], [8.575, 8.311, 12.093], [5.275, 2.483, 13.733], [5.018, 5.355, 12.136], [0.621, 7.326, 6.386], [3.89, 5.508, 9.804], [8.836, 0.945, 15.122], [5.979, 0.234, 10.071], [4.93, 0.723, 11.206], [2.228, 7.192, 6.175], [1.879, 1.996, 15.939], [4.264, 2.882, 6.337], [7.805, 0.562, 6.391], [8.265, 0.832, 7.936], [10.439, 1.215, 11.586], [5.811, 3.848, 10.094], [9.866, 4.2, 14.29], [6.435, 10.212, 6.387], [4.238, 3.925, 7.594], [5.064, 6.2, 13.513], [4.31, 6.599, 7.474], [1.059, 8.381, 10.688], [3.308, 7.849, 7.184], [1.902, 3.195, 11.303], [1.061, 7.581, 9.32], [9.83, 0.969, 10.103], [7.058, 3.302, 6.074], [8.013, 8.375, 10.568], [9.011, 10.005, 17.62], [5.545, 3.432, 5.457], [0.199, 7.421, 7.971], [9.645, 2.502, 12.249], [9.492, 8.233, 19.609], [10.252, 7.21, 17.124], [4.13, 4.77, 21.706], [0.248, 4.772, 23.181], [6.092, 10.254, 19.205], [2.357, 7.563, 15.198], [5.545, 6.524, 21.224], [3.016, 6.519, 21.418], [2.69, 1.268, 23.229], [9.679, 1.433, 19.623], [6.793, 3.018, 22.807], [8.276, 8.111, 17.203], [8.267, 6.52, 21.419], [6.794, 10.018, 22.807], [5.941, 11.155, 17.315], [4.221, 11.174, 19.203], [3.021, 0.96, 16.53], [7.939, 8.268, 23.23], [5.499, 4.772, 23.179], [5.543, 3.022, 21.221], [10.125, 6.343, 18.961], [1.545, 10.017, 22.808], [2.908, 5.93, 16.698], [9.465, 4.462, 19.615], [1.544, 6.518, 22.809], [4.131, 8.27, 21.708], [8.104, 6.362, 18.311], [2.558, 3.312, 15.344], [1.544, 3.019, 22.807], [0.248, 1.272, 23.18], [6.693, 10.362, 13.483], [9.382, 4.769, 21.707], [9.38, 8.271, 21.707], [0.248, 8.274, 23.183], [0.294, 3.023, 21.223], [8.268, 2.203, 17.307], [7.152, 9.21, 15.945], [10.349, 10.066, 19.129], [7.51, 8.679, 13.959], [3.017, 10.018, 21.419], [1.544, 8.334, 19.034], [7.237, 5.076, 16.674], [7.94, 1.268, 23.229], [1.395, 5.35, 18.903], [2.893, 6.654, 18.583], [4.263, 5.477, 19.414], [2.689, 8.266, 23.231], [3.016, 3.021, 21.418], [6.79, 4.36, 18.635], [8.266, 10.02, 21.419], [9.54, 2.768, 15.717], [2.69, 4.768, 23.232], [9.327, 4.61, 16.756], [9.38, 1.27, 21.706], [1.501, 11.074, 18.801], [2.897, 9.698, 18.438], [6.831, 8.454, 18.762], [4.129, 1.27, 21.706], [5.498, 1.274, 23.179], [0.295, 6.524, 21.224], [8.266, 3.02, 21.417], [5.498, 8.273, 23.182], [6.116, 6.438, 19.095], [0.295, 10.023, 21.223], [7.079, 1.288, 19.764], [6.232, 7.278, 13.472], [6.795, 6.518, 22.808], [5.545, 10.022, 21.224], [4.192, 8.3, 19.47], [1.523, 9.144, 14.327], [7.94, 4.768, 23.231], [8.047, 2.886, 19.142], [7.688, 10.976, 16.489], [9.918, 5.994, 15.582], [10.429, 10.377, 14.414], [3.46, 4.235, 16.6], [7.938, 6.786, 10.137], [3.002, 8.495, 16.897], [0.257, 8.133, 12.65], [5.752, 6.354, 17.197], [4.409, 1.785, 17.516], [7.387, 3.542, 15.204], [0.802, 1.438, 14.855], [0.734, 6.576, 14.475], [8.11, 6.662, 15.594], [5.565, 0.997, 12.808], [1.196, 4.144, 12.415], [1.196, 2.996, 19.086], [3.257, 3.146, 18.132], [5.146, 3.286, 16.362], [9.446, 8.804, 14.553], [0.7, 2.52, 17.006]]}, "run_times": ["melt and quench of 2 cells with the learned potential PET-MAD, 64 runs (164 atoms): 2,656 to 9,174 s each on 4 vCPUs (AMD EPYC, Intel Xeon).", "r²SCAN relaxation, 128 runs (164 atoms): 116 to 869 s each on 16 vCPUs (AMD EPYC, Intel Xeon).", "HSE06 single point, 4 runs (164 atoms): 796 to 1,583 s each on 16 vCPUs (Intel Xeon)."]}